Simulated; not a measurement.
{"formula": "LaY2Ni", "space_group": "P4/mmm", "property": "relaxed structure and formation energy", "method": {"name": "r²SCAN", "program": "dft", "known_error": "On alloys and other crystals with few anions or none in our tests, it missed measured formation enthalpies by 0.05 eV per atom and volumes by 1.5% on average. Its competing phases and elements may have used any of our builds. Put on one zero, their energies agreed within 0.13 meV per atom in nine of ten, but about one magnetic run in fifty ended in another state."}, "notes": ["A learned potential took the relaxation's first steps, and DFT finished it. No distortion of lower symmetry was looked for, except any that an order of spins or orbitals brings, so the crystal may be unstable against one.", "The hull is built from a list of measured and predicted phases of these elements, in the same method. Most of those were relaxed by a learned potential and then loosely by DFT, which in a few left the potential's cell as it was.", "In our tests the cohesive energies of 22 transition metals missed by 0.4 eV per atom on average, and a compound carries its elements' errors in proportion.", "The states at the Fermi level are averaged over about 0.1 eV.", "The formation energy is relative to double hcp La, hcp Y (ferromagnetic in r²SCAN, unlike the real metal; the moments lower that metal by about 40 meV per Y atom) and ferromagnetic fcc Ni."], "values": {"formation_energy_eV_per_atom": -0.127, "energy_above_hull_meV_per_atom": 69, "cohesive_energy_eV_per_atom": 4.33, "band_gap_eV": 0.0, "states_at_fermi_level_per_eV_per_atom": 1.11, "unenhanced_sommerfeld_coefficient_mJ_per_K2_per_mol_of_atoms": 2.62, "density_g_per_cm3": 5.72, "volume_Å3_per_atom": 27.23, "magnetic_order": "none", "dimensions_of_bonding": 3, "is_polar": false, "nearest_neighbours_Å": {"Y–Ni": 2.92, "La–La": 3.45}, "neighbours": {"La": "4 La at 3.45 Å and 8 Y at 3.85 Å [cuboctahedron]", "Y": "4 Ni at 2.92 Å, 5 Y (1 at 3.19 and 4 at 3.45 Å) and 4 La at 3.85 Å", "Ni": "8 Y at 2.92 Å [cube]"}, "shortest_distances_of_other_pairs_Å": {"Ni–Ni": 3.45}, "lowest_mixture_of_other_formulas": [{"formula": "Y3Ni", "space_group": "Pnma", "share_of_atoms": 0.5, "formation_energy_eV_per_atom": -0.206, "structure_is_from": "the Materials Project"}, {"formula": "YNi", "space_group": "Pnma", "share_of_atoms": 0.25, "formation_energy_eV_per_atom": -0.374, "structure_is_from": "the Materials Project"}, {"formula": "La", "share_of_atoms": 0.25}], "energy_above_that_mixture_meV_per_atom": 69}, "structure": {"cell": {"a": 3.451, "c": 9.142}, "sites": [["La", "1a", 0, 0, 0], ["Y", "2h", 0.5, 0.5, 0.3255], ["Ni", "1b", 0, 0, 0.5]], "relaxed_in": "r²SCAN", "before_relaxation": {"source": "a calculated one from the Alexandria database", "space_group": "P4/mmm", "cell": {"a": 3.471, "c": 9.019}, "sites": [["La", "1a", 0, 0, 0], ["Y", "2h", 0.5, 0.5, 0.3212], ["Ni", "1b", 0, 0, 0.5]]}}, "notes_on_the_results": {"notes": ["Another structure of this formula, one from Alexandria in space group Pnma, lies 63 meV per atom below the crystal. That structure has a formation energy of −0.190 eV per atom and 28.1 Å³ per atom, and is listed with 16 atoms in its primitive cell. On its own mesh of k-points, that structure's gap is zero in r²SCAN.", "No lower state came from starting with parallel or opposed spins."]}, "run_times": {"relaxation_and_ground_state": ["The learned potential PET-OMat, first guess at the structure, which DFT may not use (4 atoms): 6 s on 4 vCPUs (AMD EPYC).", "r²SCAN single point, 17 runs: from 5 s (4 atoms, 294 k-points, light settings) to 29 s (8 atoms, 144 k-points, spin-polarised, light settings) on 4 vCPUs (Intel Xeon), summing to 3.7 min.", "r²SCAN relaxation (4 atoms, 384 k-points, 5 steps): 10 s on 4 vCPUs (Intel Xeon).", "r²SCAN relaxation (4 atoms, 1,960 k-points, 4 steps): 16 s on 16 vCPUs (Intel Xeon).", "r²SCAN single point with band energies (4 atoms, 384 k-points, bands at 205 k-points): 10 s on 4 vCPUs (Intel Xeon).", "Together these used 21 vCPU-minutes."]}}